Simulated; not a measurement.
{"formula": "Tl2(C2H2O4)(C2O4)", "space_group": "P2_1/c", "property": "relaxed structure and formation energy", "method": {"name": "r²SCAN+rVV10", "program": "our DFT code", "known_error": "On molecular and organic crystals with hydrogen in our tests, none with a Hubbard U, it put 14 formation energies 0.1 eV per atom below their measured enthalpies, and made volumes 5% too small, on average. Its competing phases and elements may have used any of our builds. Put on one zero, their energies agreed within 0.13 meV per atom in nine of ten, but about one magnetic run in fifty ended in another state."}, "notes": ["A learned potential took the relaxation's first steps, and DFT finished it. No distortion of lower symmetry was looked for, except any that an order of spins or orbitals brings, so the crystal may be unstable against one.", "The values with spin–orbit coupling rest on a further run, with no atom moved. All the others leave it out. In our tests on six compounds, our DFT code and VASP differed by 0.01 eV per atom on average in the coupling's effect on the formation energy.", "The hull is built from a list of measured and predicted phases of these elements, in the same method. Most of those were relaxed by a learned potential and then loosely by DFT, which in a few left the potential's cell as it was.", "Without spin–orbit coupling, which lowers free atoms of Tl, Pb, Bi and Po, the cohesive energy is too high.", "A label such as C1 counts that element's sites, in the structure's order.", "The formation energy is relative to hcp Tl, H₂ molecules, graphite and O₂ molecules.", "Our list of phases has no other structure of this formula, so none was compared.", "The gap in r²SCAN+rVV10 is typically 20 to 30% too narrow, by our tests."], "structure": {"cell": {"a": 10.292, "b": 6.253, "c": 6.119, "beta": 94.35}, "sites": [["Tl", "4e", 0.1979, 0.0443, 0.4504], ["H", "4e", 0.2989, 0.571, 0.4359], ["C", "4e", 0.0567, 0.5493, 0.4406], ["C", "4e", 0.4907, 0.5881, 0.4114], ["O", "4e", 0.0306, 0.6816, 0.2915], ["O", "4e", 0.1697, 0.0157, 0.0063], ["O", "4e", 0.371, 0.65, 0.3614], ["O", "4e", 0.4173, 0.164, 0.1749]], "relaxed_in": "r²SCAN+rVV10", "before_relaxation": {"source": "a calculated one from the Materials Project", "space_group": "P2_1/c", "cell": {"a": 10.45, "b": 6.641, "c": 6.498, "beta": 95.15}, "sites": [["Tl", "4e", 0.1919, 0.045, 0.4371], ["H", "4e", 0.3015, 0.5692, 0.4437], ["C", "4e", 0.0568, 0.5457, 0.4448], ["C", "4e", 0.4908, 0.584, 0.417], ["O", "4e", 0.0314, 0.6682, 0.2985], ["O", "4e", 0.1691, 0.0138, 0.0137], ["O", "4e", 0.3711, 0.6441, 0.3703], ["O", "4e", 0.4179, 0.1548, 0.164]]}}, "values": {"formation_energy_eV_per_atom": -1.125, "energy_above_hull_meV_per_atom": 81, "cohesive_energy_eV_per_atom": 5.06, "band_gap_eV": 3.11, "gap_is_direct": false, "least_direct_gap_eV": 3.29, "density_g_per_cm3": 4.96, "volume_Å3_per_atom": 12.27, "magnetic_order": "none", "formation_energy_with_spin_orbit_eV_per_atom": -1.101, "band_gap_with_spin_orbit_eV": 3.09, "least_direct_gap_with_spin_orbit_eV": 3.28, "dimensions_of_bonding": 3, "is_polar": false, "nearest_neighbours_Å": {"H–O": 1.03, "C–O": 1.22, "Tl–O": 2.72}, "neighbours": {"Tl": "9 O at 2.72 to 3.21 Å [2 more O at 3.39 to 3.44 Å]", "H": "1 O at 1.03 Å, facing 1 O at 1.53 Å (O–H···O 166°)", "C1 and C2": "2 O at 1.22 to 1.31 Å (122 to 126° apart) and 1 C at 1.55 Å", "O1": "1 C at 1.25 Å and 3 Tl (1 at 2.82, 1 at 2.97 and 1 at 3.14 Å)", "O2": "1 C at 1.27 Å and 2 Tl at 2.72 and 2.79 Å", "O3": "1 H at 1.03 Å, 1 C at 1.31 Å and 2 Tl at 3.11 and 3.21 Å", "O4": "1 C at 1.22 Å and 2 Tl at 3.01 and 3.14 Å"}, "shortest_distances_of_other_pairs_Å": {"Tl–C": 3.39, "Tl–Tl": 4.0}, "lowest_mixture_of_other_formulas": [{"formula": "TlHCO3", "space_group": "P-1", "share_of_atoms": 0.75, "formation_energy_eV_per_atom": -1.263, "structure_is_by_analogy": true}, {"formula": "CO2", "space_group": "Pa-3", "share_of_atoms": 0.188, "formation_energy_eV_per_atom": -1.384, "structure_is_from": "the Materials Project"}, {"formula": "C", "share_of_atoms": 0.062}], "energy_above_that_mixture_meV_per_atom": 81}, "notes_on_the_results": {"notes": ["Through its 9 O, Tl shares edges with 5 Tl, and corners with 2 Tl. That count leaves out C.", "The relaxed crystal is itself among the listed phases, one from the Materials Project, and the Materials Project or the COD lists a sample in its space group.", "No moments survive from a start with parallel spins.", "The band gap is indirect, from a point near k = (0.03, 0, 0.45) to Γ. The least direct gap lies at a point near k = (0, 0.07, 0.4). Here k is in the reciprocal axes of the conventional cell."]}, "run_times": {"relaxation_and_ground_state": ["The learned potential PET-MAD, first guess at the structure, which DFT may not use (32 atoms): 19 s on 4 vCPUs (AMD EPYC).", "Our DFT code, r²SCAN+rVV10 single point (32 atoms, 24 k-points, spin-polarised): 11 s on 16 vCPUs (AMD EPYC).", "Our DFT code, r²SCAN+rVV10 single point (32 atoms, 18 k-points): 11 s on 4 vCPUs (AMD EPYC).", "Our DFT code, r²SCAN+rVV10 relaxation, 2 runs (32 atoms): 12 s (96 k-points, 2 steps) and 18 s (24 k-points, 11 steps) on 16 vCPUs (AMD EPYC).", "Our DFT code, r²SCAN+rVV10 single point with band energies, 3 runs (32 atoms, 24 k-points): from 10 s (bands at 22 k-points) to 16 s (bands at 85 k-points) on 16 vCPUs (AMD EPYC), summing to 36 s.", "Our DFT code, r²SCAN+rVV10+SOC single point with band energies (32 atoms, 18 k-points, bands at 16 k-points): 19 s on 16 vCPUs (AMD EPYC).", "Together these used 28 vCPU-minutes."]}}